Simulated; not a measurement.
{"formula": "ZrNiIrSn", "space_group": "F-43m", "property": "Mössbauer parameters", "of": {"nucleus": "193Ir"}, "method": {"name": "r²SCAN", "program": "dft", "known_error": "In our tests its isomer shifts missed 7 measured ones by 0.12 mm/s on average, of a range of 2.5, but none was in an alloy."}, "notes": ["The parameters are for atoms at rest. They are calculated with harder PAW data than usual. Velocities are for the γ ray of 73 keV.", "The isomer shift is against Ir metal, from the density at the nucleus by a straight line that is fitted to the measured shifts of 7 sites. So few sites make the known error itself unsure, and five of them are complex ions, which we calculated in salts of our own choice.", "The values leave out spin–orbit coupling."], "values": {"sites": {"Ir": {"isomer_shift_mm_per_s": 0.47, "quadrupole_splitting_mm_per_s": 0}}}, "structure": {"cell": {"a": 6.422}, "sites": [["Zr", "4a", 0, 0, 0], ["Ni", "4c", 0.25, 0.25, 0.25], ["Ir", "4d", 0.75, 0.75, 0.75], ["Sn", "4b", 0.5, 0.5, 0.5]], "relaxed_in": "r²SCAN", "starting_structure": "a calculated one from the Alexandria database"}, "ground_state": {"method": "r²SCAN", "program": "dft", "energy_above_hull_meV_per_atom": 135, "magnetic_order": "none"}, "notes_on_the_results": {"notes": ["By Löwdin's projections, Ir's d orbitals hold 8.15 electrons. These counts move charge from anions to cations, so they compare only between sites with like neighbours, and to about 0.03 electron."]}, "run_times": {"this_property": ["r²SCAN single point with electric field gradients, 2 runs (4 atoms, 800 eV cutoff): 72 s (18×18×18 k-mesh) and 3.8 min (25×25×25 k-mesh) on 4 vCPUs (Intel Xeon).", "r²SCAN single point (4 atoms, 15×15×15 k-mesh): 20 s on 4 vCPUs (Intel Xeon).", "Together these used 21 vCPU-minutes."]}}